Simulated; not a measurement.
{"formula": "BaRu3O9", "space_group": "P2_1/m", "property": "Mössbauer parameters", "of": {"nucleus": "99Ru"}, "method": {"name": "r²SCAN", "program": "dft", "known_error": "In our tests its isomer shifts missed 11 measured ones by 0.06 mm/s on average, of a range of 1.9."}, "notes": ["The parameters are for atoms at rest. Velocities are for the γ ray of 89.4 keV. The coupling is eQVzz, for the excited level's tabulated quadrupole moment Q of +231 mb (Stone, IAEA, INDC(NDS)-0833, 2021). A site's number counts its element's sites in the structure's order.", "The hyperfine field rests on the calculated magnetic order, leaves out its orbital and dipolar parts, which can be as large, and isn't given as a value. In our tests on two oxides, with parallel spins, it was 0.9 and 2.9 times the measured one.", "The isomer shift is against Ru metal, from the density at the nucleus by a straight line that is fitted to the measured shifts of 11 sites. Four of those are complex ions, which we calculated in salts of our own choice. We haven't compared this nucleus's calculated couplings with measured ones.", "The gradients are those of the magnetic state, whose order, uneven filling of the orbitals or slight distortion can give a site a gradient or an asymmetry that the structure's symmetry forbids.", "The gradient at Ru depends on how its open d shell is filled, which spin–orbit coupling, left out here, can change. In our tests on four salts of Fe with nearly degenerate d orbitals, the splittings were mostly 1.6 to 3 times too large.", "Where the asymmetry is near 1, the signs and Vzz's axis say little.", "The remaining notes are on the crystal's structure and ground state.", "Without a U, r²SCAN can turn an insulating oxide or halide with moments into a metal.", "r²SCAN can give a metal moments that are too large, or that the real one lacks, and can choose the wrong order."], "caution": "The crystal's structure or ground state is in some doubt; see the notes after the results.", "values": {"sites": {"Ru1": {"isomer_shift_mm_per_s": 0.1, "quadrupole_coupling_mm_per_s": 0.31, "Vzz_1e21_V_per_m2": 3.94, "asymmetry": 0.86, "Vzz_axis": "at 82° to its shortest bond (to O)", "contact_hyperfine_field_T": null}, "Ru2": {"isomer_shift_mm_per_s": 0.09, "quadrupole_coupling_mm_per_s": -0.14, "Vzz_1e21_V_per_m2": -1.81, "asymmetry": 0.54, "Vzz_axis": "at 48° to its shortest bond (to O)", "contact_hyperfine_field_T": null}}, "mean_isomer_shift_mm_per_s": 0.1}, "structure": {"cell": {"a": 5.674, "b": 7.535, "c": 7.824, "beta": 94.09}, "sites": [["Ba", "2e", 0.0312, 0.25, 0.4297], ["Ru", "2a", 0, 0, 0], ["Ru", "4f", 0.4718, 0.0033, 0.6971], ["O", "2e", 0.0393, 0.25, 1.0057], ["O", "2e", 0.4192, 0.25, 0.687], ["O", "2e", 0.4824, 0.25, 0.2967], ["O", "4f", 0.1736, 0.5195, 0.7931], ["O", "4f", 0.2901, 0.526, 0.1276], ["O", "4f", 0.2928, 0.5282, 0.4752]], "relaxed_in": "r²SCAN", "starting_structure": "a calculated one from the Alexandria database"}, "ground_state": {"method": "r²SCAN", "program": "dft", "energy_above_hull_meV_per_atom": 89, "magnetic_order": "antiferromagnetic"}, "notes_on_the_results": {"notes": ["At Ru1 the calculation gives a contact hyperfine field of size 26.8 T.", "At Ru2 the calculation gives a contact hyperfine field of size 33.9 T.", "By Löwdin's projections, Ru1's d orbitals hold 5.99 electrons, and dxy + dx²−y² − (dxz + dyz)/2 − dz² is +0.10, with z along the axis of Vzz; Ru2's d orbitals hold 6.00 electrons, and dxy + dx²−y² − (dxz + dyz)/2 − dz² is +0.01, with z along the axis of Vzz. These counts move charge from anions to cations, so they compare only between sites with like neighbours, and to about 0.03 electron. A positive imbalance makes Vzz more positive, but uneven p orbitals, which aren't counted, often outweigh it.", "The remaining notes are on the crystal's structure and ground state.", "The ground state leaves out spin–orbit coupling, which is strong on Ru, and can change or remove the moments, and with them the order and any gap."]}, "run_times": {"this_property": ["r²SCAN single point with electric field gradients, 2 runs (52 atoms, spin-polarised): 69 s (80 k-points) and 2.0 min (160 k-points) on 16 vCPUs (AMD EPYC).", "r²SCAN single point (52 atoms, 140 k-points, spin-polarised): 2.6 min on 16 vCPUs (AMD EPYC).", "Together these used 92 vCPU-minutes."]}}